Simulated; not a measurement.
{"formula": "Ce6Si4S17", "space_group": "P-1", "property": "a calculation that gave no result", "of": "the gap and the moments in a hybrid functional", "method": {"name": "a hybrid functional, starting from the crystal as relaxed in r²SCAN", "program": "dft", "settings": {"hybrid": "r2SCANh"}, "in_general": "Bands and any moments are made self-consistent in the hybrid from the ground state's magnetic order, with atoms held and without spin–orbit coupling. The less a crystal screens, the more exact exchange it needs. In our tests against 125 nonmagnetic solids' measured gaps, HSE06 was mostly nearer where PBE0 gave under 5 eV, which averaged 0.5 too wide. PBE0 was nearer above. Beyond 6.5 eV both fell short. The DFT code gives the levels and the moments, and our own scripts find the band edges among them."}, "notes": ["Its times may leave out other runs that it had begun."], "structure": {"cell": {"a": 9.004, "b": 10.058, "c": 14.372, "alpha": 82.14, "beta": 86.82, "gamma": 89.3}, "sites": [["Ce", "2i", 0.0209, 0.2692, 0.4591], ["Ce", "2i", 0.0826, 0.5804, 0.1668], ["Ce", "2i", 0.1057, 0.8827, 0.8176], ["Ce", "2i", 0.3311, 0.9124, 0.342], ["Ce", "2i", 0.3686, 0.5671, 0.6759], ["Ce", "2i", 0.4472, 0.2376, 0.0009], ["Si", "2i", 0.231, 0.9384, 0.0985], ["Si", "2i", 0.2488, -0.0021, 0.5842], ["Si", "2i", 0.2513, 0.5589, 0.9241], ["Si", "2i", 0.2741, 0.5586, 0.3938], ["S", "2i", 0.0101, 0.8737, 0.1141], ["S", "2i", 0.0152, 0.9934, 0.6232], ["S", "2i", 0.0424, 0.6474, 0.9524], ["S", "2i", 0.0696, 0.6445, 0.7219], ["S", "2i", 0.1063, 0.7003, 0.3456], ["S", "2i", 0.1861, 0.4819, 0.5314], ["S", "2i", 0.2482, 0.1133, 0.1667], ["S", "2i", 0.2568, 0.3858, 0.8521], ["S", "2i", 0.2945, 0.8072, 0.5408], ["S", "2i", 0.2983, 0.4112, 0.3039], ["S", "2i", 0.3084, 0.1316, 0.4632], ["S", "2i", 0.3212, 0.9814, 0.9572], ["S", "2i", 0.3395, 0.4999, 0.0569], ["S", "2i", 0.3557, 0.0256, 0.7061], ["S", "2i", 0.3666, 0.7839, 0.1657], ["S", "2i", 0.3833, 0.7097, 0.8402], ["S", "2i", 0.4809, 0.6539, 0.3943]], "relaxed_in": "r²SCAN", "starting_structure": "a measured one from the Crystallography Open Database"}, "notes_on_the_results": {"notes": ["The electrons did not reach self-consistency."]}, "run_times": {"this_calculation": ["r²SCANh single point, with its SCF unconverged, 4 runs (54 atoms, 4 k-points, spin-polarised): 5.2 to 21 min each on 32 vCPUs, summing to 53 min.", "PBEsol+U single point, with its SCF unconverged, 2 runs (54 atoms, 4 k-points, spin-polarised): 7.7 to 25 min each on 16 vCPUs (AMD EPYC).", "PBEsol+U single point, 2 runs (54 atoms, 4 k-points, spin-polarised): 43 s to 25 min each on 16 vCPUs (AMD EPYC).", "PBEsol+U search for the lowest filling of the orbitals (54 atoms, 4 k-points, spin-polarised, light settings): 17 min on 16 vCPUs (AMD EPYC).", "Together these used 48 vCPU-hours."]}}